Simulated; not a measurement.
{"formula": "Rb3Pu2Br8", "space_group": "C2/m", "property": "magnetic ground state among collinear orders", "method": {"name": "r²SCAN+U (U = 1 eV on Pu)", "program": "dft", "known_error": "Our tests don't give its error for the magnetic order of a compound of Np or Pu, and it can choose the wrong order, or give one to a crystal that really has none."}, "notes": ["The moments are spins alone, and a site's is that within a sphere whose radius is about 0.4 of its atom's shortest bond.", "The values with spin–orbit coupling rest on a further run, with no atom moved and the spins started along c. All the others leave it out. A small change in an actinide's spin doesn't show that the coupling matters little.", "The polarisation is averaged over about 0.1 eV.", "In our tests, r²SCAN+U put plutonium's dihalides, Pu₂Cl₅ and Pu₂Br₅ 40 to 110 meV per atom below mixtures of the metal and the trihalide. That is doubtful, since a study of the phase diagram of Pu and PuCl₃ found no lower chloride (Los Alamos report LADC-5728).", "The moments on plutonium are the spins alone, without the orbital moment, which opposes the spin and is usually as large or larger. The real moments on plutonium, and their order, may be quite different, and in many such metals they vanish. With five 5f electrons plutonium's real moment is about 1 μB at most, and with six it is zero, so a larger spin here doesn't mean a larger real moment."], "caution": "Some of these results are doubtful; see the notes after them.", "structure": {"cell": {"a": 16.796, "b": 9.114, "c": 7.904, "beta": 107.47}, "sites": [["Rb", "2a", 0, 0, 0], ["Rb", "4h", 0, 0.2634, 0.5], ["Pu", "4i", 0.2518, 0, 0.5233], ["Br", "4i", 0.1287, 0, 0.725], ["Br", "4i", 0.354, 0, 0.2881], ["Br", "8j", 0.1498, 0.2376, 0.2885]], "relaxed_in": "r²SCAN+U (U = 1 eV on Pu)", "starting_structure": "a calculated one from the Alexandria database"}, "values": {"magnetic_order": "ferromagnetic", "kind_of_order_is_decided_in_this_method": false, "net_moment_μB_per_formula_unit": 11.0, "magnetisation_T": 0.22, "site_moments_μB": {"Pu": 5.19}, "spin_polarisation_at_fermi_level_percent": 100, "whole_band_gap_of_the_insulating_spin_eV": 4.77, "with_spin_orbit": {"sizes_of_spin_moments_μB": {"Pu": 5.04}, "net_spin_moment_μB_per_formula_unit": 10.73}, "without_it_on_the_same_k_points": {"sizes_of_spin_moments_μB": {"Pu": 5.19}, "net_spin_moment_μB_per_formula_unit": 11.0}, "list_of_orders": [{"order": "spins opposed in none of the Pu–Pu pairs at 4.57 Å, all at 7.90 Å and none at 8.35 Å", "energy_meV_per_magnetic_atom": 0.0}, {"order": "parallel spins", "energy_meV_per_magnetic_atom": 0}, {"order": "spins opposed in none of the Pu–Pu pairs at 4.57 Å, all at 7.90 Å and all at 8.35 Å", "energy_meV_per_magnetic_atom": 0.0}, {"order": "spins opposed in none of the Pu–Pu pairs at 4.57 Å, none at 7.90 Å and all at 8.35 Å", "energy_meV_per_magnetic_atom": 0.0}, {"order": "spins opposed in all of the Pu–Pu pairs at 4.57 Å, none at 7.90 Å and all at 8.35 Å", "energy_meV_per_magnetic_atom": 13.5}]}, "ground_state": {"method": "r²SCAN+U", "program": "dft", "energy_above_hull_meV_per_atom": 60}, "notes_on_the_results": {"notes": ["By their coarse meshes of k-points, the list's energies can be several meV off.", "The lowest calculated mixture of competing phases rests on the fitted energy of Pu, with which that metal's compounds can be off by 1 eV for each of its atoms. Alloys and other metal-rich compounds of Pu are left out in r²SCAN+U, and one of them might lower the mixture.", "The magnetic order is undecided, since the lowest states are too close to rank with confidence. One of them has opposed spins and no net moment, and the values are for another.", "This is the lowest state found from 12 collinear starts. The list's distances and energies, per Pu, are from rougher runs with fewer k-points, on the structure relaxed from parallel spins. With the full k-points, and relaxed only where that promised a gain, the best other state lies within 0.1 meV per Pu of it. The list leaves out further states, from +6.7 up.", "The electrons with a U may settle in several states, and this is the lowest that a search found in this cell.", "It is a half-metal, with its gap in the minority spin.", "The crystal comes out as a metal with its U, which suits insulators: a U favours moments, and an order of charges or orbitals that would open a gap can be missed."]}}